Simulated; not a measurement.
{"formula": "La2Pd6B", "space_group": "P-3m1", "property": "relaxed structure and formation energy", "method": {"name": "r²SCAN", "program": "dft", "known_error": "On alloys and other crystals with few anions or none in our tests, it missed measured formation enthalpies by 0.05 eV per atom and volumes by 1.5% on average. Its competing phases and elements may have used any of our builds. Put on one zero, their energies agreed within 0.13 meV per atom in nine of ten, but about one magnetic run in fifty ended in another state."}, "notes": ["A learned potential took the relaxation's first steps, and DFT finished it. No distortion of lower symmetry was looked for, except any that an order of spins or orbitals brings, so the crystal may be unstable against one.", "The hull is built from a list of measured and predicted phases of these elements, in the same method. Most of those were relaxed by a learned potential and then loosely by DFT, which in a few left the potential's cell as it was.", "In our tests the cohesive energies of 22 transition metals missed by 0.4 eV per atom on average, and a compound carries its elements' errors in proportion.", "The states at the Fermi level are averaged over about 0.1 eV."], "caution": "Some of these results are doubtful; see the notes after them.", "values": {"formation_energy_eV_per_atom": -0.72, "energy_above_hull_meV_per_atom": 51, "cohesive_energy_eV_per_atom": 5.02, "band_gap_eV": 0.0, "states_at_fermi_level_per_eV_per_atom": 0.23, "unenhanced_sommerfeld_coefficient_mJ_per_K2_per_mol_of_atoms": 0.54, "density_g_per_cm3": 9.64, "volume_Å3_per_atom": 17.74, "magnetic_order": "none", "dimensions_of_bonding": 3, "is_polar": false, "nearest_neighbours_Å": {"Pd–B": 2.17, "La–Pd": 2.94}, "neighbours": {"La": "12 Pd (6 at 2.94, 3 at 3.17 and 3 at 3.21 Å)", "Pd": "1 B at 2.17 Å, 6 Pd (2 at 2.85, 2 at 3.01 and 2 at 3.03 Å) and 4 La (2 at 2.94, 1 at 3.17 and 1 at 3.21 Å)", "B": "6 Pd at 2.17 Å [BPd₆ octahedron, angles 82 to 98°]"}, "lowest_mixture_of_other_formulas": [{"formula": "LaPd3", "space_group": "Pm-3m", "share_of_atoms": 0.691, "formation_energy_eV_per_atom": -0.82, "structure_is_from": "the Materials Project"}, {"formula": "LaPd4B", "space_group": "Pnma", "share_of_atoms": 0.222, "formation_energy_eV_per_atom": -0.677, "structure_is_by_analogy": true}, {"formula": "LaB6", "space_group": "Pm-3m", "share_of_atoms": 0.086, "formation_energy_eV_per_atom": -0.628, "structure_is_from": "the Materials Project"}], "energy_above_that_mixture_meV_per_atom": 51}, "structure": {"cell": {"a": 5.863, "c": 5.362}, "sites": [["La", "2d", "1/3", "2/3", 0.2321], ["Pd", "6i", 0.1623, 0.8377, 0.7366], ["B", "1a", 0, 0, 0]], "relaxed_in": "r²SCAN", "before_relaxation": {"source": "a calculated one from the Alexandria database", "space_group": "P-3m1", "cell": {"a": 5.913, "c": 5.368}, "sites": [["La", "2d", "1/3", "2/3", 0.2335], ["Pd", "6i", 0.1628, 0.8372, 0.7386], ["B", "1a", 0, 0, 0]]}}, "notes_on_the_results": {"notes": ["The formation energy is relative to double hcp La, fcc Pd (ferromagnetic in r²SCAN, unlike the real metal; the moments lower that metal by about 10 meV per Pd atom) and α-rhombohedral B.", "Another structure of this formula, one from Alexandria in space group R-3m, lies 42 meV per atom below the crystal. That structure has a formation energy of −0.762 eV per atom and 17.5 Å³ per atom, and is listed with 9 atoms in its primitive cell. On its own mesh of k-points, that structure's gap is zero in r²SCAN.", "No lower state came from starting with parallel spins."]}, "run_times": {"relaxation_and_ground_state": ["The learned potential PET-MAD, first guess at the structure, which DFT may not use (9 atoms): 11 s on 4 vCPUs (Intel Xeon).", "r²SCAN single point, 5 runs (9 atoms): from 5 s (80 k-points, spin-polarised) to 19 s (675 k-points) on 4 vCPUs, summing to 49 s.", "r²SCAN relaxation (9 atoms, 336 k-points, 5 steps): 10 s on 16 vCPUs (Intel Xeon).", "r²SCAN single point with band energies (9 atoms, 384 k-points, bands at 188 k-points): 11 s on 16 vCPUs (Intel Xeon).", "Together these used 9.6 vCPU-minutes."]}}